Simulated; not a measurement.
{"formula": "RbNdTa2O7", "space_group": "P4/mmm", "property": "Seebeck coefficient against doping and temperature", "of": {"carriers": "holes"}, "method": {"name": "Boltzmann equation at a constant relaxation time, on r²SCAN's bands with spin–orbit coupling", "program": "VASP 6.6.1 and BoltzTraP2 26.3.1", "known_error": "In our only tests with gaps over 1 eV in r²SCAN, on three oxides and TiCoSb, whose gaps reach 2.2 eV, it fell short of all 14 measured coefficients, typically by a third."}, "notes": ["The bands are VASP's, with its own PAW files, since our DFT code can't give spin–orbit coupling with the PAW files that we made to hold 4f in the core. So their gap without the coupling can differ from the ground state's.", "BoltzTraP2 interpolated the bands from 205 k-points that symmetry leaves distinct, and misses further points near the edges by about 1 meV.", "Each mass is that of one parabolic band with as many holes and the same conductivity or Seebeck coefficient.", "While one sign of carrier conducts, the coefficient depends on how the relaxation time changes with energy, and not on its length. The second set of values has scattering in proportion to the density of states, which in doped crystals missed measurements by more, nearly always falling short, and sometimes had the wrong sign.", "Doping only moves the Fermi level in the static crystal's bands, which is crude at 10²¹ per cm³. Phonon drag and polarons are left out, and whether the crystal can be so doped or so heated isn't calculated.", "The remaining notes are on the crystal's structure and ground state.", "Nd is calculated as trivalent, with its 4f electrons held in the core, so their moment and levels are left out. Its PAW file is pslibrary's, regenerated with an added f projector that was set by agreement with VASP.", "The gap in r²SCAN is usually too narrow, but the 4f levels that are left out, above all Pr's and Tb's, can really lie inside a wide gap, and make the real one narrower still.", "The ground state's values with spin–orbit coupling are our DFT code's without it, plus the changes that VASP finds in r²SCAN, since our DFT code can't add it with our PAW files that hold 4f electrons in the core."], "caution": "Some of these results are doubtful; see the notes after them.", "values": {"net_doping_per_cm3": [1e+18, 1e+19, 1e+20, 1e+21], "seebeck_coefficient_microvolt_per_K": {"300 K": [687, 489, 291, 112], "600 K": [778, 580, 382, 196], "900 K": [827, 629, 431, 237]}, "seebeck_coefficient_with_scattering_by_density_of_states_microvolt_per_K": {"300 K": [660, 462, 265, 74], "600 K": [723, 525, 327, 134], "900 K": [771, 573, 375, 183]}, "seebeck_coefficient_by_axis_microvolt_per_K": {"a": {"300 K": [684, 485, 287, 101], "600 K": [754, 556, 358, 167], "900 K": [799, 601, 403, 209]}, "c": {"300 K": [1060, 866, 677, 437], "600 K": [975, 776, 574, 344], "900 K": [930, 732, 532, 320]}}, "conductivity_over_relaxation_time_1e18_per_ohm_m_s": {"300 K": [0.0098, 0.098, 0.98, 9.6], "600 K": [0.0094, 0.094, 0.94, 9.2], "900 K": [0.0085, 0.085, 0.85, 8.2]}, "conductivity_over_relaxation_time_by_axis_1e18_per_ohm_m_s": {"a": {"300 K": [0.015, 0.14, 1.4, 14], "600 K": [0.013, 0.13, 1.2, 11], "900 K": [0.01, 0.1, 1.0, 9.2]}, "c": {"300 K": [0.00027, 0.0028, 0.03, 0.99], "600 K": [0.003, 0.03, 0.31, 4.5], "900 K": [0.0054, 0.054, 0.55, 6.3]}}, "fermi_level_below_the_valence_band_top_eV": {"300 K": [-0.15, -0.09, -0.02, 0.07], "600 K": [-0.34, -0.22, -0.1, 0.04], "900 K": [-0.56, -0.39, -0.21, -0.01]}, "conductivity_mass_in_electron_masses": {"300 K": [2.9, 2.9, 2.9, 2.9], "600 K": [3.0, 3.0, 3.0, 3.1], "900 K": [3.3, 3.3, 3.3, 3.4]}, "seebeck_mass_in_electron_masses": {"300 K": [4.5, 4.5, 4.4, 4.2], "600 K": [4.5, 4.5, 4.5, 4.6], "900 K": [4.4, 4.4, 4.4, 4.4]}, "highest_power_factor_over_relaxation_time_1e10_W_per_m_K2_s": {"300 K": 12, "600 K": 35, "900 K": 46}, "doping_at_that_power_factor_per_cm3": {"300 K": 5e+20, "600 K": 1e+21, "900 K": 1e+21}, "seebeck_coefficient_at_that_power_factor_microvolt_per_K": {"300 K": 153, "600 K": 196, "900 K": 237}, "gap_of_these_bands_eV": 2.61}, "structure": {"cell": {"a": 3.864, "c": 11.187}, "sites": [["Rb", "1a", 0, 0, 0], ["Nd", "1b", 0, 0, 0.5], ["Ta", "2h", 0.5, 0.5, 0.2985], ["O", "1d", 0.5, 0.5, 0.5], ["O", "2h", 0.5, 0.5, 0.1388], ["O", "4i", 0, 0.5, 0.3381]], "relaxed_in": "r²SCAN", "starting_structure": "a calculated one from the Open Quantum Materials Database"}, "ground_state": {"method": "r²SCAN", "program": "our DFT code", "energy_above_hull_meV_per_atom": 42, "magnetic_order_without_4f_moments": "none"}, "notes_on_the_results": {"notes": ["The bands have a gap of 2.61 eV, against a gap of 2.65 eV without spin–orbit coupling. The 4f electrons of Nd are held in the core. That leaves out their moments, which would scatter the carriers, and their levels, which may lie in the gap and trap them.", "Within 0.3 eV of their top, the valence bands have maxima at M (one valley, shared by 2 bands), at a point near k = (0.18, 0.18, 0) (4 valleys, 0.15 eV lower), at a point near k = (0.32, 0.32, 0) (4 valleys, 0.26 eV lower) and at Γ (one valley, 0.27 eV lower). Here k is in the reciprocal axes of the conventional cell. Valleys with a barrier of under 15 meV between them count as one.", "The values without an axis are for grains of all orientations side by side. It can conduct under 5% as well along c as it does at best, so the coefficient there is of little use.", "The highest power factor is sought among the dopings of 10¹⁷ to 10²¹ per cm³ that give the coefficient the carriers' own sign, and leave the Fermi level within 0.5 eV of the gap. At 600 and 900 K it is still rising at one of those limits."]}, "run_times": {"this_property": ["VASP, r²SCAN single point, 2 runs (11 atoms): 74 s (32 k-points, light settings) and 2.2 min (128 k-points) on 4 vCPUs (AMD EPYC).", "VASP, r²SCAN single point with band energies (11 atoms, 50 k-points, bands at 80 k-points): 4.8 min on 4 vCPUs (AMD EPYC).", "VASP, r²SCAN+SOC single point with band energies, 3 runs (11 atoms, 50 k-points): from 7.4 min (bands at 72 k-points) to 22 min (bands at 133 k-points) on 16 vCPUs (AMD EPYC), summing to 39 min.", "BoltzTraP2, band interpolation and Boltzmann transport (11 atoms, 7 bands, 205 irreducible k-points): 5 s on 4 vCPUs (AMD EPYC).", "BoltzTraP2, band interpolation and search for valleys (11 atoms, 7 bands, 205 irreducible k-points): 3 s on 4 vCPUs (AMD EPYC).", "Together these used 11 vCPU-hours."]}}